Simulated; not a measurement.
{"formula": "Sr2Ag5Ga2", "space_group": "P4/mmm", "property": "Bader charges", "method": {"name": "r²SCAN, with Bader's analysis of the density", "program": "our DFT code", "known_error": "In our tests on over 100 crystals, our DFT code's and VASP's mean charges of an element differed by 0.01 e in the median, and by about 0.3 e at most, in perchlorates, where our DFT code's match a calculation with all the electrons."}, "notes": ["Sites are numbered by element in the order of the structure's list, and are given only where an element's atoms differ by 0.05 e or more.", "A Bader charge is not an oxidation state: in a salt it's usually smaller, and in an alloy it also counts how the atoms share the space.", "Our own script averages the atoms' charges, and gives any maximum of the density on a bond between two like atoms of a non-metal or metalloid to those atoms.", "Electrons between the atoms, as in an electride, count as an atom's unless the density has a maximum there."], "values": {"mean_charges_e": {"Sr": 1.39, "Ag": -0.52, "Ga": -0.08}, "charges_of_unlike_sites_e": {"Sr1": 1.34, "Sr2": 1.43, "Ag1": -0.39, "Ag2": -0.56}, "mean_basin_volumes_Å3": {"Sr": 18.8, "Ag": 24.4, "Ga": 20.3}}, "structure": {"cell": {"a": 4.713, "c": 9.018}, "sites": [["Sr", "1a", 0, 0, 0], ["Sr", "1b", 0, 0, 0.5], ["Ag", "1c", 0.5, 0.5, 0], ["Ag", "4i", 0, 0.5, 0.2293], ["Ga", "2h", 0.5, 0.5, 0.3552]], "relaxed_in": "r²SCAN", "starting_structure": "a calculated one from the Alexandria database"}, "ground_state": {"method": "r²SCAN", "program": "our DFT code", "energy_above_hull_meV_per_atom": 120, "magnetic_order": "none"}, "run_times": {"this_property": ["Our DFT code, r²SCAN single point with Bader charges (9 atoms, 432 k-points): 26 s on 4 vCPUs (AMD EPYC)."]}}